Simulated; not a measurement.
{"formula": "SiC", "crystal": "3C-SiC", "space_group": "F-43m", "property": "how much a point defect lowers the lattice thermal conductivity", "of": {"defect": "Ni on Si's site", "site": "4a (0, 0, 0)", "charge": -1, "unpaired_electrons": 3, "guest's_distance_from_that_site_in_r²SCAN_Å": 0.0, "masses_amu": {"Ni": 58.7, "Si": 28.1}, "1e20_per_cm3_as_percent_of_the_atoms": 0.1}, "series": ["Defects on Si's site in 3C-SiC, at a charge of −1, as scatterers of heat", "Ni on Si's site in 3C-SiC, at each charge, as a scatterer of heat", "Ni on Si's site in different crystals, at a charge of −1, as a scatterer of heat"], "method": {"programs": "VASP 6.6.1 for the forces, phono3py 4.13 for three-phonon scattering and the Boltzmann equation, FourPhonon 1.3 for four-phonon scattering, and our own scripts for the sum over the three lowest branches, isotope scattering (by Tamura's formula), relaxations, force constants and T-matrix", "steps": ["The defect's spin and starting structure were taken from a separate search of ours in VASP, among several structures. By that search's energies in r²SCAN, set against HSE06's band edges, this is its stable charge for Fermi levels from 1.35 to 2.23 eV above the valence-band top, in a gap of 2.23 eV.", "It was relaxed in r²SCAN in supercells of 64 and 216 sites, and from r²SCAN's structure in HSE06 and in PBEsol in 64, each at that method's own lattice constants, in a uniform background charge, with its spin held. Since one k-point can distort a defect in the small supercell, r²SCAN relaxed it there with 4 symmetric ones, and the force that one alone then leaves was taken out of the other two methods' relaxations. Its distances and stretching constants are given for the large supercell in r²SCAN, and for the small one in the other two. ", "In each of those, force constants were calculated for the guest and its first neighbours, and for any far-moved or spin-bearing atoms and their neighbours, by moves of ±0.02 Å, with symmetry used for equivalent atoms. In r²SCAN's small supercell that was done for the nearest 17 atoms, out to about the second neighbours, and every method takes the outer ones' part from there. HSE06 and PBEsol take the change from the small supercell to the large one from r²SCAN. Further out, to about 8 Å, the change in the force constants comes from the defect's strain and the pure crystal's third-order constants.", "Each phonon's rate of scattering is the T-matrix's, which holds to all orders for one defect in an endless crystal (after Mingo and others, 2010). It's averaged over the defect's orientations, multiplied by the concentration, and added to the phonon's other rates. A rate that is given for a frequency is a weighted mean over the phonons within about 12% of it, each scaled to it as the fourth power (or within about 20% and as the square, for the pure crystal's). So near a sharp resonance it can be far from the rate at that very frequency. Mass and bonds interfere, so their separate parts don't add up to the whole. A resonance here is a frequency at which one scattering channel's phase shift rises through an odd multiple of π/2, where that channel scatters as strongly as it can. It may be sharp or very broad, and is counted only if the shift goes on by at least 0.1π before it falls back. The shifts are found with the crystal's spectrum smoothed over about 0.2% of its highest frequency, so a resonance that needs a sharper feature of that spectrum, such as a flat band's edge, isn't counted. In 200 tests on coarser grids of frequencies and wavevectors, 96% gave the same result within 3%. In the others the lowest resonance moved by up to 60%, or was found on only one grid.", "The pure crystal was relaxed in each method, at 0 K and with no thermal expansion. HSE06's was relaxed in r²SCAN with the hybrid's change in the forces and stress added, as found in a supercell of 64 atoms.", "Its harmonic force constants come from moving each atom by ±0.02 Å, in r²SCAN in a supercell of 216 atoms. HSE06's and PBEsol's are those, plus the method's own difference from r²SCAN in 64 atoms. Each supercell has one k-point, away from Γ, and a cutoff of 420 eV. The dipoles' long-range part has VASP's Born charges in PBEsol, and the electronic permittivity in r²SCAN from our DFT code. It's multiplied by 1.02 in HSE06 and 0.92 in PBEsol, as fitted to their distant force constants.", "Its third- and fourth-order constants were fitted to the forces in small, randomly shaken supercells, in r²SCAN and in PBEsol. HSE06 has no fit of its own. It takes r²SCAN's, with the third order multiplied by 1.02, the ratio of the two methods' cubic forces in one shaken supercell.", "The conductivity is the lattice's alone, with three-phonon, four-phonon and natural isotope scattering, and is a mean over directions unless one is named. Relaxation times were summed over a mesh of 29,791 wavevectors, except in the three lowest branches, which our own script summed over 6,000 distinct ones that crowd towards Γ. There the three- and four-phonon rates are interpolated, with the three-phonon ones near Γ calculated on meshes two and four times as fine. For longer waves than were calculated, both are taken to fall as the square of the frequency. What the full solution of the Boltzmann equation adds to the relaxation times' result was taken from a mesh of 9,261 wavevectors, and the tunnelling between branches was added."], "known_error": "This method missed our pass mark against measurements at 300 K. For 11 impurities that give few free carriers, r²SCAN's added thermal resistivity is typically off by a factor of 1.6, either way, where the mark was 1.5. The worst three are off by 2.5 to 3, and the conductivity itself typically by 22%. Of 21 pairs of their samples that differ clearly, 15 are in the right order. A twelfth impurity gave no result. It's much worse for dopants that give free carriers. For five in Si, 3C-SiC and GaN, the measured added resistivity is typically four times r²SCAN's, and can be far more, probably because the carriers' own scattering is left out. So these values aren't those of a crystal with that many free carriers. The change in the force constants is cut off beyond the nearest atoms, in every method alike. Against r²SCAN's own forces for a frozen sound wave, on ten dopants, that put the bonds' part of the scattering off by about 10% in the middle of the acoustic band, and by a typical factor of 1.5 (2.7 at worst) at the lowest frequencies tested, either way. Against published calculations of 12 defects, r²SCAN's added resistivity is within 40% for nine. For three shallow dopants it's about two to four times smaller than theirs, which we haven't explained."}, "results": {"r²SCAN": {"mean_conductivity_at_300_K_without_free_carriers_W_per_m_K": {"pure": 477, "1e17 per cm³": 476, "1e18 per cm³": 463, "1e19 per cm³": 393, "1e20 per cm³": 233, "1e21 per cm³": 102}, "defects_per_cm3_that_lower_it_by": {"a tenth": 4.4e+18, "half": 9.3e+19}, "with_1e20_defects_per_cm3": {"fall_at_300_K_percent": 51, "added_thermal_resistivity_at_300_K_m_K_per_kW": 2.2, "conductivity_at_300_K_with_part_of_the_scattering_W_per_m_K": {"the change of mass alone": 286, "the change of the bonds alone": 327}, "other_conductivities_W_per_m_K": {"at 200 K": {"pure": 921, "with_defects": 364}, "at 400 K": {"pure": 317, "with_defects": 177}, "at 600 K": {"pure": 190, "with_defects": 123}, "with boundaries that limit free paths to 20 nm, at 300 K": {"pure": 37.9, "with_defects": 29.9}, "with boundaries that limit free paths to 100 nm, at 300 K": {"pure": 115, "with_defects": 65.7}, "with boundaries that limit free paths to 1000 nm, at 300 K": {"pure": 282, "with_defects": 118}}, "below_which_half_of_the_heat_is_carried_by_relaxation_times_at_300_K": {"frequency_THz": {"pure": 5.7}, "free_path_nm": {"pure": 470}}, "mean_scattering_rates_of_phonons_at_300_K_per_ns": {"2 THz": {"by_the_defects": 0.15, "by_their_mass_alone": 0.086, "by_their_bonds_alone": 0.043, "in_the_pure_crystal": 1.9}, "3 THz": {"by_the_defects": 1.1, "by_their_mass_alone": 0.52, "by_their_bonds_alone": 0.23, "in_the_pure_crystal": 9.2}, "4 THz": {"by_the_defects": 6.3, "by_their_mass_alone": 2.2, "by_their_bonds_alone": 0.78, "in_the_pure_crystal": 8.1}, "6 THz": {"by_the_defects": 290, "by_their_mass_alone": 29, "by_their_bonds_alone": 6.4, "in_the_pure_crystal": 25}, "8 THz": {"by_the_defects": 88, "by_their_mass_alone": 110, "by_their_bonds_alone": 72, "in_the_pure_crystal": 28}, "12 THz": {"by_the_defects": 83, "by_their_mass_alone": 43, "by_their_bonds_alone": 65, "in_the_pure_crystal": 100}}}, "lowest_resonance": {"frequency_THz": 6.1}, "the_guest's_neighbours": [{"to": "4 C", "distance_Å": 1.98, "stretching_constant_eV_per_Å2": 6.5}], "Si's_neighbours_in_the_pure_crystal": [{"to": "4 C", "distance_Å": 1.89, "stretching_constant_eV_per_Å2": 10.0}], "principal_stiffnesses_against_moving_that_atom_alone_eV_per_Å2": {"Ni": [14.7, 14.7, 14.7], "Si in the pure crystal": [26.3, 26.3, 26.3]}}, "HSE06": {"mean_conductivity_at_300_K_without_free_carriers_W_per_m_K": {"pure": 517, "1e17 per cm³": 515, "1e18 per cm³": 501, "1e19 per cm³": 421, "1e20 per cm³": 245, "1e21 per cm³": 105}, "defects_per_cm3_that_lower_it_by": {"a tenth": 4.1e+18, "half": 8.5e+19}, "with_1e20_defects_per_cm3": {"fall_at_300_K_percent": 53, "added_thermal_resistivity_at_300_K_m_K_per_kW": 2.1, "conductivity_at_300_K_with_part_of_the_scattering_W_per_m_K": {"the change of mass alone": 302, "the change of the bonds alone": 356}, "other_conductivities_W_per_m_K": {"at 200 K": {"pure": 986, "with_defects": 379}, "at 400 K": {"pure": 344, "with_defects": 187}, "at 600 K": {"pure": 207, "with_defects": 131}, "with boundaries that limit free paths to 20 nm, at 300 K": {"pure": 39.1, "with_defects": 30.9}, "with boundaries that limit free paths to 100 nm, at 300 K": {"pure": 121, "with_defects": 68.8}, "with boundaries that limit free paths to 1000 nm, at 300 K": {"pure": 305, "with_defects": 124}}, "below_which_half_of_the_heat_is_carried_by_relaxation_times_at_300_K": {"frequency_THz": {"pure": 5.8}, "free_path_nm": {"pure": 510}}, "mean_scattering_rates_of_phonons_at_300_K_per_ns": {"2 THz": {"by_the_defects": 0.15, "by_their_mass_alone": 0.086, "by_their_bonds_alone": 0.047, "in_the_pure_crystal": 1.9}, "3 THz": {"by_the_defects": 1.1, "by_their_mass_alone": 0.52, "by_their_bonds_alone": 0.24, "in_the_pure_crystal": 8.5}, "4 THz": {"by_the_defects": 6.1, "by_their_mass_alone": 2.2, "by_their_bonds_alone": 0.81, "in_the_pure_crystal": 7.4}, "6 THz": {"by_the_defects": 260, "by_their_mass_alone": 29, "by_their_bonds_alone": 6.1, "in_the_pure_crystal": 22}, "8 THz": {"by_the_defects": 93, "by_their_mass_alone": 110, "by_their_bonds_alone": 59, "in_the_pure_crystal": 28}, "12 THz": {"by_the_defects": 79, "by_their_mass_alone": 43, "by_their_bonds_alone": 57, "in_the_pure_crystal": 91}}}, "lowest_resonance": {"frequency_THz": 6.3}, "the_guest's_neighbours": [{"to": "4 C", "distance_Å": 1.97, "stretching_constant_eV_per_Å2": 7.0}], "Si's_neighbours_in_the_pure_crystal": [{"to": "4 C", "distance_Å": 1.88, "stretching_constant_eV_per_Å2": 10.5}], "principal_stiffnesses_against_moving_that_atom_alone_eV_per_Å2": {"Ni": [15.5, 15.5, 15.8], "Si in the pure crystal": [27.0, 27.0, 27.0]}}, "PBEsol": {"mean_conductivity_at_300_K_without_free_carriers_W_per_m_K": {"pure": 463, "1e17 per cm³": 461, "1e18 per cm³": 447, "1e19 per cm³": 374, "1e20 per cm³": 215, "1e21 per cm³": 92.8}, "defects_per_cm3_that_lower_it_by": {"a tenth": 3.8e+18, "half": 8e+19}, "with_1e20_defects_per_cm3": {"fall_at_300_K_percent": 53, "added_thermal_resistivity_at_300_K_m_K_per_kW": 2.5, "conductivity_at_300_K_with_part_of_the_scattering_W_per_m_K": {"the change of mass alone": 275, "the change of the bonds alone": 306}, "other_conductivities_W_per_m_K": {"at 200 K": {"pure": 892, "with_defects": 337}, "at 400 K": {"pure": 306, "with_defects": 163}, "at 600 K": {"pure": 182, "with_defects": 114}, "with boundaries that limit free paths to 20 nm, at 300 K": {"pure": 37.5, "with_defects": 29.2}, "with boundaries that limit free paths to 100 nm, at 300 K": {"pure": 113, "with_defects": 63.5}, "with boundaries that limit free paths to 1000 nm, at 300 K": {"pure": 279, "with_defects": 113}}, "below_which_half_of_the_heat_is_carried_by_relaxation_times_at_300_K": {"frequency_THz": {"pure": 5.5}, "free_path_nm": {"pure": 510}}, "mean_scattering_rates_of_phonons_at_300_K_per_ns": {"2 THz": {"by_the_defects": 0.18, "by_their_mass_alone": 0.1, "by_their_bonds_alone": 0.053, "in_the_pure_crystal": 2.6}, "3 THz": {"by_the_defects": 1.4, "by_their_mass_alone": 0.62, "by_their_bonds_alone": 0.29, "in_the_pure_crystal": 8.7}, "4 THz": {"by_the_defects": 9.5, "by_their_mass_alone": 2.7, "by_their_bonds_alone": 1.0, "in_the_pure_crystal": 7.2}, "6 THz": {"by_the_defects": 260, "by_their_mass_alone": 41, "by_their_bonds_alone": 10, "in_the_pure_crystal": 25}, "8 THz": {"by_the_defects": 90, "by_their_mass_alone": 89, "by_their_bonds_alone": 99, "in_the_pure_crystal": 32}, "12 THz": {"by_the_defects": 98, "by_their_mass_alone": 40, "by_their_bonds_alone": 79, "in_the_pure_crystal": 100}}}, "lowest_resonance": {"frequency_THz": 5.7}, "the_guest's_neighbours": [{"to": "4 C", "distance_Å": 1.96, "stretching_constant_eV_per_Å2": 6.4}], "Si's_neighbours_in_the_pure_crystal": [{"to": "4 C", "distance_Å": 1.89, "stretching_constant_eV_per_Å2": 10.1}], "principal_stiffnesses_against_moving_that_atom_alone_eV_per_Å2": {"Ni": [13.3, 13.3, 13.5], "Si in the pure crystal": [25.2, 25.2, 25.2]}}}, "agreement": "At 300 K, 1e20 of these defects per cm³ lower the mean conductivity by 51% in r²SCAN, 53% in HSE06 and 53% in PBEsol. So the methods agree closely on the added resistivity, whose largest value is 1.16 times the smallest. Beside that of the Si that it replaces, the guest's mean stiffness is 44% lower in r²SCAN, 42% lower in HSE06 and 47% lower in PBEsol. In r²SCAN and PBEsol the changes of mass and of the bonds scatter about equally; in HSE06 the change of mass alone scatters more than that of the bonds. The lowest resonance is at 6.1 THz in r²SCAN, 6.3 THz in HSE06 and 5.7 THz in PBEsol.", "structure": {"host": {"cell_in_Å": {"r²SCAN": {"a": 4.354}, "HSE06": {"a": 4.344}, "PBEsol": {"a": 4.358}}, "sites_in_r²SCAN": [["Si", "4a", 0.0, 0.0, 0.0], ["C", "4c", 0.25, 0.25, 0.25]], "starting_structure": "a measured one from the Crystallography Open Database"}, "the_guest's_place_in_r²SCAN_as_fractions_of_the_cell": [0.0, 0.0, 0.0], "nearby_atoms_in_r²SCAN_in_Å_from_the_guest_with_x_along_a_and_y_in_the_plane_of_a_and_b": [["Ni", 0.0, 0.0, 0.0], ["C", 1.14, 1.14, 1.14], ["C", -1.14, -1.14, 1.14], ["C", -1.14, 1.14, -1.14], ["C", 1.14, -1.14, -1.14], ["Si", 2.17, 2.17, 0.01], ["Si", -2.17, -2.17, 0.01], ["Si", -2.17, 0.01, -2.17], ["Si", -0.01, 2.17, -2.17], ["Si", 2.17, 0.01, 2.17], ["Si", -0.01, -2.17, 2.17], ["Si", 2.17, -2.17, 0.0], ["Si", 0.0, -2.17, -2.17], ["Si", 2.17, -0.01, -2.17], ["Si", -2.17, 2.17, 0.0], ["Si", -2.17, -0.01, 2.17], ["Si", 0.0, 2.17, 2.17]]}, "notes": {"on all the methods": ["These values are for this defect alone, spread at random, with no clusters or precipitates. The higher concentrations may be far more than the crystal can dissolve.", "A charged defect comes with free carriers or with other defects that balance its charge, and their own scattering is left out, as is any heat that carriers conduct. For a shallow dopant, the free carriers can scatter more than the dopant does.", "The charge's pull on the ions is included only within the supercell. In 16 tests in r²SCAN, carrying it on to 11 Å by Coulomb's law typically raised the added resistivity by about 10% (from −4 to +21%), so it's probably a little low here, unless other charges screen that pull. The rates at the lowest frequencies typically rose by half, and at most nearly threefold, while some others fell. In 56 more tests it moved the lowest resonance by over 10% in about a tenth, and at most by a factor of two.", "Scattering by the defect's spin, or by its hopping between equivalent distortions, is left out.", "In r²SCAN the defect has less symmetry in the small supercell than in the large one. So where HSE06 and PBEsol split neighbours or stiffnesses that are alike in r²SCAN, that's probably their small supercell's doing.", "Spin–orbit coupling is left out.", "In r²SCAN, the added resistivity at 1e20 per cm³ changes by 4.5% without the finest mesh of wavevectors, by relaxation times, and by 0.83% if the second neighbours' own force constants come from the strain alone.", "In the small supercell, one k-point leaves a force of up to 0.15 eV/Å in r²SCAN on the structure that was relaxed with several. So the defect feels its periodic images strongly there, and the other methods' differences from r²SCAN are less sure.", "The pure crystal's own force constants and scattering rates were calculated once beforehand, in 93 core-hours, which the runs below leave out.", "VASP prints its BRMIX warning once in a charged cell's first, rough run, since that starts from neutral atoms' density. That one is harmless."]}, "run_times": ["r²SCAN relaxation in VASP, 2 runs (64 to 216 atoms): 630 to 3,731 s each on 32 vCPUs (AMD EPYC).", "r²SCAN relaxation in VASP (64 atoms): 254 s on 16 vCPUs (Intel Xeon).", "r²SCAN force constants in VASP (64 atoms): 1,761 s on 16 vCPUs (AMD EPYC).", "the change in the force constants, and the supercell's stability, 4 runs: 2 s each on 4 vCPUs (AMD EPYC, Intel Xeon).", "r²SCAN force constants in VASP, 2 runs (216 atoms): 2,542 to 2,588 s each on 32 vCPUs (AMD EPYC, Intel Xeon).", "the T-matrix, and the Boltzmann equation in phono3py, 3 runs: 298 to 391 s each on 16 vCPUs (AMD EPYC).", "the scattering's phase shifts, for any resonances, 3 runs: 75 to 79 s each on 16 vCPUs (AMD EPYC, Intel Xeon).", "HSE06 relaxation in VASP (64 atoms): 391 s on 16 vCPUs (AMD EPYC).", "HSE06 single point, with the orbitals' phases, in VASP (64 atoms): 193 s on 16 vCPUs (AMD EPYC).", "HSE06 force constants in VASP (64 atoms): 2,382 s on 16 vCPUs (AMD EPYC).", "PBEsol relaxation in VASP (64 atoms): 111 s on 16 vCPUs (AMD EPYC).", "PBEsol force constants in VASP (64 atoms): 450 s on 16 vCPUs (AMD EPYC)."]}